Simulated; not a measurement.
{"formula": "Sc2Pd9In", "space_group": "P4/mmm", "property": "optical response and colour of a metal", "method": {"name": "r²SCAN", "program": "dft", "known_error": "In our tests on 21 metals, its reflectance near 633 nm missed the measured one by 4 percentage points in the median, but by 19 to 28 in copper, TiN and AuAl₂, and in an earlier test by 38 in VN."}, "notes": ["The spectrum is that of independent particles, without local fields or spin–orbit coupling. The free electrons' damping isn't calculated, but taken as 0.1 eV. The transitions between bands are smeared by 0.1 eV, and their lifetimes, which would smooth peaks and dips, are left out.", "A reflectance is a flat surface's at normal incidence, and the colour is that of its mirror reflection in daylight. They and ε are means over polarisations. The film is free-standing and has that mean ε, and the sunlight is AM1.5G. The sphere is far smaller than the wavelength, and a value for a range is a mean over photon energy.", "The lowest plasmon is taken as the first energy at which ε₁ rises through zero with an ε₂ under 2, or under 5 if that zero is sharp. The strongest peak of energy loss can lie far higher. Over 8 eV ε₁ often grazes zero, so the plasmon can be many eV wide, and another zero could have counted. Its energy hasn't been tested against measurement."], "structure": {"cell": {"a": 3.981, "c": 11.961}, "sites": [["Sc", "2g", 0, 0, 0.333], ["Pd", "1c", 0.5, 0.5, 0], ["Pd", "2e", 0, 0.5, 0.5], ["Pd", "2h", 0.5, 0.5, 0.3351], ["Pd", "4i", 0, 0.5, 0.1692], ["In", "1a", 0, 0, 0]], "relaxed_in": "r²SCAN", "starting_structure": "a calculated one from the Alexandria database"}, "values": {"unscreened_plasma_energy_of_free_electrons_eV": 3.92, "least_unscreened_plasma_energy_over_polarisations_eV": 2.96, "polarisation_of_plasmon_and_onset": "across c", "lowest_plasmon_eV": 9.0, "interband_onset_eV": null, "reflectance_percent": {"450 nm": 67, "550 nm": 60, "633 nm": 54, "650 nm": 53}, "permittivity_at_633_nm": {"ε1": 12, "ε2": 26}, "interband_ε2": {"0.5 eV": 69, "0.75 eV": 38, "1 eV": 19, "1.25 eV": 16, "1.5 eV": 18, "2 eV": 27, "3 eV": 12, "5 eV": 6.6}, "colour_CIELAB": {"L*": 82, "a*": -3, "b*": -6, "C*": 7}, "sunlight_absorbed_by_an_opaque_piece_percent": 42, "daylight_through_a_10_nm_film_percent": 13, "width_of_hyperbolic_range_eV": 0.0, "absorption_of_a_small_sphere_in_water_um2_per_um3": {"400 to 700 nm": 11, "700 to 1350 nm": 5.7}, "mean_interband_ε2_from_800_to_2500_nm": 28}, "ground_state": {"method": "r²SCAN", "program": "dft", "energy_above_hull_meV_per_atom": 3, "magnetic_order": "none"}, "notes_on_the_results": {"notes": ["The free electrons' plasma energy is 3.92 eV (4.3 across c and 3.0 along c). The plasmon is given for light polarised across c, where the crystal conducts best. That polarisation's ε₁ first rises through zero at 1.12 eV, but with an ε₂ of 15 that is too damped to count as a plasmon. The lowest zero that is sharp, or has little loss, is the plasmon at 9.00 eV.", "Up to 8 eV, the mean ε₂ of the transitions between bands has a local peak of 34 at 2.3 eV. For light polarised across c, the ε₂ of the transitions between bands is already over 1 at 0.3 eV, the lowest energy that is looked at, so no onset is given. A clear window, in which it stays under 1 just above the plasmon, is looked for only where the plasmon lies under 5 eV.", "At 633 nm, depending on the polarisation, it reflects 52% across c and 56% along c, a contrast of 3 points by the unrounded values.", "Between 0.5 and 5 eV, a small sphere of it in water absorbs with its most prominent peak at 1.13 eV, where its cross-section for each volume is 7.1 μm² per μm³ and ε is 0.58 + 15i for the polarisation that absorbs most. By 5 eV that cross-section has risen further, to 81. The sphere's plasmon needs ε₁ near −3.5 and a small ε₂.", "From 0.37 eV to 0.50 eV, ε₁ is negative for one polarisation and positive for another, and that is the widest of several such stretches. But to count as hyperbolic it has to be larger in size than ε₂ in both, and no such range is 0.05 eV wide. Within that stretch it comes nearest at 0.44 eV, where ε is −72 + 82i across c and 11 + 101i along c."]}, "run_times": {"this_property": ["r²SCAN single point with independent-particle optics (12 atoms, 324 k-points, 162-point k-mesh for the optics, 213 bands, k·p interpolation between the k-points): 2.4 min on 4 vCPUs (AMD EPYC)."]}}